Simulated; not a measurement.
{"formula": "Hf2MnRh", "space_group": "Fm-3m", "property": "Bader charges", "method": {"name": "r²SCAN, with Bader's analysis of the density", "program": "our DFT code", "known_error": "In our tests on over 100 crystals, our DFT code's and VASP's mean charges of an element differed by 0.01 e in the median, and by about 0.3 e at most, in perchlorates, where our DFT code's match a calculation with all the electrons."}, "notes": ["A Bader charge is not an oxidation state: in a salt it's usually smaller, and in an alloy it also counts how the atoms share the space.", "Our own script averages the atoms' charges, and gives any maximum of the density on a bond between two like atoms of a non-metal or metalloid to those atoms.", "Electrons between the atoms, as in an electride, count as an atom's unless the density has a maximum there.", "The values leave out spin–orbit coupling."], "values": {"mean_charges_e": {"Hf": 1.43, "Mn": -0.87, "Rh": -1.99}, "mean_basin_volumes_Å3": {"Hf": 13.5, "Mn": 16.4, "Rh": 22.0}}, "structure": {"cell": {"a": 6.396}, "sites": [["Hf", "8c", 0.25, 0.25, 0.25], ["Mn", "4a", 0, 0, 0], ["Rh", "4b", 0.5, 0.5, 0.5]], "relaxed_in": "r²SCAN", "starting_structure": "a calculated one from the Open Quantum Materials Database"}, "ground_state": {"method": "r²SCAN", "program": "our DFT code", "energy_above_hull_meV_per_atom": 64, "magnetic_order": "none"}, "notes_on_the_results": {"notes": ["The remaining notes are on the crystal's structure and ground state.", "Another structure of this formula, one from OQMD in space group P4/mmm, lies 60 meV per atom below the crystal."]}, "run_times": {"this_property": ["Our DFT code, r²SCAN single point with Bader charges (4 atoms, 15×15×15 k-mesh): 12 s on 4 vCPUs (Intel Xeon)."]}}